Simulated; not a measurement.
{"formula": "HfZr2Al", "space_group": "P4/mmm", "property": "relaxed structure and formation energy", "method": {"name": "r²SCAN", "program": "dft", "known_error": "On alloys and other crystals with few anions or none in our tests, it missed measured formation enthalpies by 0.05 eV per atom and volumes by 1.5% on average. Its competing phases and elements may have used any of our builds. Put on one zero, their energies agreed within 0.13 meV per atom in nine of ten, but about one magnetic run in fifty ended in another state."}, "notes": ["A learned potential took the relaxation's first steps, and DFT finished it. No distortion of lower symmetry was looked for, except any that an order of spins or orbitals brings, so the crystal may be unstable against one.", "The values with spin–orbit coupling rest on a further run, with no atom moved. All the others leave it out.", "The hull is built from a list of measured and predicted phases of these elements, in the same method. Most of those were relaxed by a learned potential and then loosely by DFT, which in a few left the potential's cell as it was.", "In our tests the cohesive energies of 22 transition metals missed by 0.4 eV per atom on average, and a compound carries its elements' errors in proportion.", "The states at the Fermi level are averaged over about 0.1 eV.", "The formation energy is relative to hcp Hf, ω-Zr (lower in r²SCAN than its usual form) and fcc Al."], "values": {"formation_energy_eV_per_atom": -0.21, "energy_above_hull_meV_per_atom": 96, "cohesive_energy_eV_per_atom": 5.54, "band_gap_eV": 0.0, "states_at_fermi_level_per_eV_per_atom": 0.98, "unenhanced_sommerfeld_coefficient_mJ_per_K2_per_mol_of_atoms": 2.31, "density_g_per_cm3": 7.57, "volume_Å3_per_atom": 21.26, "magnetic_order": "none", "formation_energy_with_spin_orbit_eV_per_atom": -0.213, "band_gap_with_spin_orbit_eV": 0.0, "states_at_fermi_level_with_spin_orbit_per_eV_per_atom": 1.0, "dimensions_of_bonding": 3, "is_polar": false, "nearest_neighbours_Å": {"Zr–Al": 3.0, "Hf–Hf": 3.15}, "neighbours": {"Hf": "4 Hf at 3.15 Å and 8 Zr at 3.18 Å [cuboctahedron]", "Zr": "4 Al at 3.00 Å, 4 Zr at 3.15 Å and 4 Hf at 3.18 Å [cuboctahedron]", "Al": "8 Zr at 3.00 Å and 4 Al at 3.15 Å [cuboctahedron]"}, "lowest_mixture_of_other_formulas": [{"formula": "Zr4Al3", "space_group": "P6/mmm", "share_of_atoms": 0.583, "formation_energy_eV_per_atom": -0.512, "structure_is_from": "the Materials Project"}, {"formula": "HfZr2", "space_group": "P6/mmm", "share_of_atoms": 0.25, "formation_energy_eV_per_atom": -0.03, "structure_is_from": "OQMD"}, {"formula": "Hf", "share_of_atoms": 0.167}], "energy_above_that_mixture_meV_per_atom": 96}, "structure": {"cell": {"a": 3.151, "c": 8.562}, "sites": [["Hf", "1a", 0, 0, 0], ["Zr", "2h", 0.5, 0.5, 0.2649], ["Al", "1b", 0, 0, 0.5]], "relaxed_in": "r²SCAN", "before_relaxation": {"source": "a calculated one from the Alexandria database", "space_group": "P4/mmm", "cell": {"a": 3.148, "c": 8.598}, "sites": [["Hf", "1a", 0, 0, 0], ["Zr", "2h", 0.5, 0.5, 0.2646], ["Al", "1b", 0, 0, 0.5]]}}, "notes_on_the_results": {"notes": ["Another structure of this formula, one from Alexandria in space group P4/mmm too but with its atoms arranged differently, lies 73 meV per atom below the crystal. That structure has a formation energy of −0.283 eV per atom and 20.7 Å³ per atom, and is listed with 4 atoms in its primitive cell. On its own mesh of k-points, that structure's gap is zero in r²SCAN.", "No lower state came from starting with parallel or opposed spins."]}, "run_times": {"relaxation_and_ground_state": ["The learned potential PET-MAD, first guess at the structure, which DFT may not use (4 atoms): 16 s on 4 vCPUs (Intel Xeon).", "r²SCAN single point, 18 runs: from 8 s (4 atoms, 128 k-points, spin-polarised) to 30 s (8 atoms, 196 k-points, spin-polarised, light settings) on 4 vCPUs (Intel Xeon), summing to 5.1 min.", "r²SCAN relaxation (4 atoms, 432 k-points, 6 steps): 14 s on 4 vCPUs (Intel Xeon).", "r²SCAN relaxation (4 atoms, 2,420 k-points, 5 steps): 12 s on 16 vCPUs (Intel Xeon).", "r²SCAN single point with band energies (4 atoms, 486 k-points, bands at 247 k-points): 22 s on 4 vCPUs (Intel Xeon).", "r²SCAN single point with density of states (4 atoms, 1,600 k-points): 17 s on 4 vCPUs (Intel Xeon).", "r²SCAN+SOC single point with density of states (4 atoms, 1,600 k-points): 26 s on 16 vCPUs (Intel Xeon).", "Together these used 35 vCPU-minutes."]}}